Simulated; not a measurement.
{"series": "Core levels after adsorption of the C2 hydrocarbons on bare CoSi₂(111), ending in a Si–Co–Si trilayer", "what_changes": "the order of the C–C bond", "about": "These values are gathered from the members' own records, and the series may have further members that aren't given here. A pair of members is compared in the methods that have both. The methods disagree on it if two put it in opposite orders, each by more than any stated margin, and it's otherwise too close to tell if one is within that margin. Signs are counted likewise. A percentage is null where the mean size is within the margin. Agreement between methods doesn't show that they're right.", "quantities": [{"quantity": "C 1s binding energy from the Fermi level, in eV", "methods_and_checks": ["Plane-wave PAW DFT in VASP 6.6.1, as the difference of total energies with and without a core hole, corrected on a surface for the hole's periodic images. Each functional takes the same structure, which r²SCAN+rVV10 in our DFT code relaxed, mostly from a learned potential's proposal. Each element's binding energies are tied to one measured line, so the functionals' agreement on their size shows little, and it's their changes between members that test them. The runs have a frozen core, and on our test molecules r²SCAN's 2p shifts of Al, Si, P and S were on average 6 to 7% larger than all-electron PySCF's, by up to 0.6 eV, and some metals' were off by as large a share or more. A small shift whose initial- and final-state parts nearly cancel can be off by a larger one. A member with unlike atoms of an element gives the sort that its note names. Unless the quantity names an element, that atom can be of another element from one member to the next, as the one that binds comes first. Outside metals each face has its own zero, its vacuum level, so a change of binding energy between faces includes that of their potentials, and spectra wouldn't show it as it stands. Members can differ in their site and coverage, and their own records have the known errors."], "members": [{"member": "C2H4", "note": "1s of C in C2H4, bonded to 2 H and C, and to Si of the surface; its sort is unchecked against measurements", "r²SCAN": 283.47, "RPBE": 283.56, "PBEsol": 283.65}, {"member": "C2H2", "note": "1s of C in C2H2, bonded to H and C, and to Si and Co of the surface; its sort is unchecked against measurements", "r²SCAN": 283.33, "RPBE": 283.39, "PBEsol": 283.54}], "agreement": {"margin": 0.1, "all methods": {"on_each_member's_sign": {"agree": 2, "disagree": 0}, "on_each_pair's_order": {"agree": 1, "disagree": 0}}, "RPBE against r²SCAN": {"on_each_member's_sign": {"agree": 2, "disagree": 0}, "on_each_pair's_order": {"agree": 1, "disagree": 0}, "mean_difference": 0.075, "mean_absolute_difference_as_percent_of_the_mean_size": 0.0, "mean_absolute_difference_in_changes_between_members_as_percent_of_their_mean_size": 21.4}, "PBEsol against r²SCAN": {"on_each_member's_sign": {"agree": 2, "disagree": 0}, "on_each_pair's_order": {"agree": 1, "disagree": 0}, "mean_difference": 0.195, "mean_absolute_difference_as_percent_of_the_mean_size": 0.1, "mean_absolute_difference_in_changes_between_members_as_percent_of_their_mean_size": 21.4}}}, {"quantity": "shift of the named atom's line from the free molecule's, in eV", "methods_and_checks": ["Plane-wave PAW DFT in VASP 6.6.1, as the difference of total energies with and without a core hole, corrected on a surface for the hole's periodic images. Each functional takes the same structure, which r²SCAN+rVV10 in our DFT code relaxed, mostly from a learned potential's proposal. Each element's binding energies are tied to one measured line, so the functionals' agreement on their size shows little, and it's their changes between members that test them. The runs have a frozen core, and on our test molecules r²SCAN's 2p shifts of Al, Si, P and S were on average 6 to 7% larger than all-electron PySCF's, by up to 0.6 eV, and some metals' were off by as large a share or more. A small shift whose initial- and final-state parts nearly cancel can be off by a larger one. A member with unlike atoms of an element gives the sort that its note names. Unless the quantity names an element, that atom can be of another element from one member to the next, as the one that binds comes first. Outside metals each face has its own zero, its vacuum level, so a change of binding energy between faces includes that of their potentials, and spectra wouldn't show it as it stands. Members can differ in their site and coverage, and their own records have the known errors."], "members": [{"member": "C2H4", "note": "1s of C in C2H4, bonded to 2 H and C, and to Si of the surface; counted from free C2H4's C bonded to 2 H and C; its sort is unchecked against measurements", "r²SCAN": -2.07, "RPBE": -2.19, "PBEsol": -2.08}, {"member": "C2H2", "note": "1s of C in C2H2, bonded to H and C, and to Si and Co of the surface; counted from free C2H2's C bonded to H and C; its sort is unchecked against measurements", "r²SCAN": -2.74, "RPBE": -2.85, "PBEsol": -2.72}], "agreement": {"margin": 0.1, "all methods": {"on_each_member's_sign": {"agree": 2, "disagree": 0}, "on_each_pair's_order": {"agree": 1, "disagree": 0}}, "RPBE against r²SCAN": {"on_each_member's_sign": {"agree": 2, "disagree": 0}, "on_each_pair's_order": {"agree": 1, "disagree": 0}, "mean_difference": -0.115, "mean_absolute_difference_as_percent_of_the_mean_size": 4.8, "mean_absolute_difference_in_changes_between_members_as_percent_of_their_mean_size": 1.5}, "PBEsol against r²SCAN": {"on_each_member's_sign": {"agree": 2, "disagree": 0}, "on_each_pair's_order": {"agree": 1, "disagree": 0}, "mean_difference": 0.005, "mean_absolute_difference_as_percent_of_the_mean_size": 0.6, "mean_absolute_difference_in_changes_between_members_as_percent_of_their_mean_size": 4.5}}}, {"quantity": "shift from the substrate's own line, of a surface atom that the species has changed, in eV", "methods_and_checks": ["Plane-wave PAW DFT in VASP 6.6.1, as the difference of total energies with and without a core hole, corrected on a surface for the hole's periodic images. Each functional takes the same structure, which r²SCAN+rVV10 in our DFT code relaxed, mostly from a learned potential's proposal. Each element's binding energies are tied to one measured line, so the functionals' agreement on their size shows little, and it's their changes between members that test them. The runs have a frozen core, and on our test molecules r²SCAN's 2p shifts of Al, Si, P and S were on average 6 to 7% larger than all-electron PySCF's, by up to 0.6 eV, and some metals' were off by as large a share or more. A small shift whose initial- and final-state parts nearly cancel can be off by a larger one. A member with unlike atoms of an element gives the sort that its note names. Unless the quantity names an element, that atom can be of another element from one member to the next, as the one that binds comes first. Outside metals each face has its own zero, its vacuum level, so a change of binding energy between faces includes that of their potentials, and spectra wouldn't show it as it stands. Members can differ in their site and coverage, and their own records have the known errors."], "members": [{"member": "C2H4", "note": "2p3/2 of surface Si bonded to 3 Co and 2 Si, and to C of the species; its sort is unchecked against measurements", "r²SCAN": -0.29, "RPBE": -0.29, "PBEsol": -0.26}, {"member": "C2H2", "note": "2p3/2 of surface Co bonded to 7 Si, and to 2 C of the species; its sort is unchecked against measurements", "r²SCAN": -0.04, "RPBE": -0.04, "PBEsol": -0.03}], "agreement": {"margin": 0.1, "all methods": {"on_each_member's_sign": {"agree": 1, "disagree": 0, "too_close_to_tell": 1}, "on_each_pair's_order": {"agree": 1, "disagree": 0}}, "RPBE against r²SCAN": {"on_each_member's_sign": {"agree": 1, "disagree": 0, "too_close_to_tell": 1}, "on_each_pair's_order": {"agree": 1, "disagree": 0}, "mean_difference": 0.0, "mean_absolute_difference_as_percent_of_the_mean_size": 0.0, "mean_absolute_difference_in_changes_between_members_as_percent_of_their_mean_size": 0.0}, "PBEsol against r²SCAN": {"on_each_member's_sign": {"agree": 1, "disagree": 0, "too_close_to_tell": 1}, "on_each_pair's_order": {"agree": 1, "disagree": 0}, "mean_difference": 0.02, "mean_absolute_difference_as_percent_of_the_mean_size": 12.1, "mean_absolute_difference_in_changes_between_members_as_percent_of_their_mean_size": 8.0}}}]}